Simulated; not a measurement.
{"molecule": "RhH(OAc)2", "what": "The cross section and rate for the ionisation of bis(acetato)hydridorhodium by electrons, with its polarisability, in the gas", "formula": "C4H7O4Rh", "ligands": {"OAc": "acetato"}, "about": "Each species is calculated as one molecule in vacuum, in its lowest form found. Molecules are chosen to fill series, and some have never been made.", "series": ["The ions of Rh(OAc)2X, in the gas", "The ions of RhHX2, in the gas", "The ions of RhH₃₋ₙ(OAc)ₙ, in the gas"], "method": {"structure": "The lowest form found of the neutral, a singlet, from starts that the learned potential OrbMol-v2 proposed. It was relaxed in ωB97X-D3(BJ), in PySCF.", "cross_section": "The binary-encounter-Bethe (BEB) model of Kim and Rudd (Phys. Rev. A 50, 3954), a formula with no fitted constant, on the binding and kinetic energies of Hartree–Fock orbitals from PySCF 2.15.1. Those are in def2-TZVP. The level with the largest share (81%) of the orbital that ωB97X-D3(BJ)'s ion lacks is moved to ωB97M-V's vertical ionisation energy, as is any that lies above that, and the others keep Hartree–Fock's energies, which are often too deep. The rates depend strongly on those levels, so they're rougher than the peak. It's the total over all the ions that a collision gives, but leaves out excitation followed by autoionisation. Orbitals of like energies are listed together. Atoms beyond Ne have that basis uncontracted, and SBKJC core potentials, after Huo and Kim (Chem. Phys. Lett. 319, 576). Ionisation from those cores is left out.", "on_G₀W₀'s_levels": "The same sum, on ωB97X-D3(BJ)'s orbitals in that basis, with their binding energies from PySCF's G₀W₀ (density-fitted, by analytic continuation), and with no level moved. Each estimates a band of the photoelectron spectrum, without spin–orbit coupling, though beyond about 20 eV a real band often breaks up into satellites. Levels that DFT puts deeper than 40 eV only keep DFT's energies, and are marked so. A level's make-up is Löwdin's, in the free atoms' orbitals.", "dipole_and_polarisability": "ωB97M-V without its VV10 term, in PySCF, with all electrons in x2c-TZVPPall and diffuse functions. The polarisability is the electronic part alone, from the dipole in small static fields."}, "checks_against_measurements": ["On 1 measured peak cross section of a transition metal's compound, BEB on Hartree–Fock's levels is off by 0.30 Å² (2.0%), but that is too few to judge. BEB on G₀W₀'s levels is off by 9.7%.", "The rates, and the cross sections away from the peak, aren't checked.", "On 23 measured first photoelectron bands of transition metals' compounds (mostly closed shells), G₀W₀ is off by a mean of 0.25 eV (2.6%) and at most 0.7 eV, which passes the limit of 5% that was set beforehand. Their deeper levels aren't checked.", "On 16 measured polarisabilities (of hydrides, halides, three metallocenes and OsO4), ωB97M-V is off by a mean of 0.31 Å³ (3.6%), which passes the limit of 6% that was set beforehand, as do its trends. It had no case like this one, so this counts as unchecked."], "vertical_ionisation_energy_eV": {"ωB97M-V": 9.28, "PBE0-D3(BJ)": 8.98, "r²SCAN-D4": 8.66, "B2GP-PLYP-D3(BJ)": 9.12}, "Hartree–Fock_orbitals_[binding_eV,kinetic_eV,electrons]": [[11.8, 74.3, 2, "moved to the ionisation energy"], [12.7, 64.4, 4], [12.7, 73.8, 4], [13.0, 60.1, 2], [13.9, 48.0, 2], [13.9, 65.8, 2], [14.3, 55.2, 2], [14.4, 67.2, 2], [15.2, 35.0, 2], [15.6, 34.2, 6], [17.7, 38.0, 2], [18.1, 42.5, 2], [18.4, 47.4, 2], [18.4, 55.1, 2], [19.0, 52.2, 4], [21.0, 60.2, 4], [27.8, 38.9, 4], [36.0, 77.4, 4], [39.5, 67.3, 4], [66.1, 65.3, 6], [103.6, 43.4, 2], [308.0, 436.0, 8], [559.6, 794.4, 8]], "BEB_cross_section_Å²": {"10 eV": 0.0615, "12 eV": 0.244, "15 eV": 1.15, "20 eV": 4.4, "30 eV": 10.3, "50 eV": 16.1, "70 eV": 18.0, "100 eV": 18.4, "200 eV": 15.7, "500 eV": 9.77, "1000 eV": 6.07}, "its_peak": {"eV": 92, "Å²": 18.4}, "BEB_rate_coefficient_for_Maxwellian_electrons_m³_per_s": {"kT = 2 eV": {"value": 2.1e-16, "with_the_methods'_highest_and_lowest_ionisation_energies": [2.1e-16, 2.6e-16]}, "kT = 3 eV": {"value": 2e-15, "with_the_methods'_highest_and_lowest_ionisation_energies": [2e-15, 2.2e-15]}, "kT = 5 eV": {"value": 1.6e-14, "with_the_methods'_highest_and_lowest_ionisation_energies": [1.6e-14, 1.7e-14]}, "kT = 10 eV": {"value": 1e-13, "with_the_methods'_highest_and_lowest_ionisation_energies": [1e-13, 1e-13]}}, "on_G₀W₀'s_levels": {"G₀W₀_levels_[binding_eV,kinetic_eV,electrons,make-up]": [[9.4, 78.9, 2, "65% Rh 4d, 34% O 2p"], [9.7, 77.6, 4, "86% Rh 4d"], [10.9, 69.0, 2, "97% O 2p"], [11.5, 63.7, 4, "87% O 2p"], [12.0, 62.9, 2, "65% O 2p, 35% Rh 4d"], [12.2, 69.1, 2, "80% O 2p"], [12.7, 45.2, 2, "35% O 2p, 26% H 1s"], [13.0, 53.1, 2, "41% Rh 4d, 20% H 1s"], [14.3, 36.2, 4, "42% C 2p, 29% H 1s"], [14.7, 35.5, 4, "49% C 2p, 32% H 1s"], [16.2, 38.0, 4, "48% C 2p, 37% O 2p"], [16.4, 52.5, 4, "51% O 2p, 28% C 2p"], [16.8, 54.1, 4, "50% O 2p, 21% C 2p"], [18.6, 58.4, 4, "36% O 2p"], [24.4, 39.6, 4, "48% C 2s, 24% H 1s"], [30.3, 78.9, 4, "68% O 2s, 26% C 2p"], [33.5, 67.8, 4, "54% O 2s, 25% C 2s"], [57.4, 65.4, 6, "99% Rh 4p", "DFT's"], [90.8, 43.9, 2, "98% Rh 4s", "DFT's"], [281.8, 435.5, 8, "99% C 1s", "DFT's"], [523.4, 793.8, 8, "100% O 1s", "DFT's"]], "BEB_cross_section_Å²": {"10 eV": 0.102, "12 eV": 0.723, "15 eV": 2.65, "20 eV": 7.12, "30 eV": 14.0, "50 eV": 20.2, "70 eV": 22.1, "100 eV": 22.2, "200 eV": 18.6, "500 eV": 11.4, "1000 eV": 7.05}, "its_peak": {"eV": 86, "Å²": 22.4}, "BEB_rate_coefficient_for_Maxwellian_electrons_m³_per_s": {"kT = 2 eV": 4.5e-16, "kT = 3 eV": 3.8e-15, "kT = 5 eV": 2.6e-14, "kT = 10 eV": 1.4e-13}, "agreement": "Its first level, at 9.35 eV, is within 1% of ωB97M-V's vertical ionisation energy without its spin–orbit shift. Its peak is 21% above that on Hartree–Fock's levels, and its rate at kT = 3 eV is 90% above theirs."}, "in_ωB97M-V": {"dipole_moment_D": 0.56, "mean_polarisability_Å³": 14.3}, "atoms_in_ωB97X-D3(BJ)_Å": "Rh 0.000 0.000 0.000; H -1.083 0.627 -0.803; O -0.873 0.648 1.748; C -1.539 -0.435 1.822; C -2.514 -0.691 2.929; O -1.348 -1.278 0.886; H -2.593 -1.768 3.125; H -2.215 -0.145 3.833; H -3.501 -0.322 2.609; O 1.402 1.247 -0.847; C 1.608 0.395 -1.771; C 2.580 0.652 -2.880; O 0.922 -0.677 -1.711; H 3.396 1.296 -2.528; H 2.966 -0.297 -3.275; H 2.047 1.177 -3.689", "run_times": ["ωB97X-D3(BJ) relaxations of a neutral species, with its vibrations, and its single points in four functionals and with spin–orbit coupling, and its ions at that structure, its Hartree–Fock orbitals and its dipole in small fields, in PySCF (16 atoms): 1,426 s on 8 vCPUs (AMD EPYC).", "ωB97X-D3(BJ) single points of a neutral and its cation, with the neutral's Hartree–Fock orbitals and G0W0 levels, in PySCF (16 atoms): 184 s on 8 vCPUs (Intel Xeon)."]}